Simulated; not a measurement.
{"formula": "Sr2Bi2Ti2OF2", "space_group": "I4/mmm", "property": "dilute substitutional solute", "of": {"solute": "Cu"}, "method": {"name": "r²SCAN supercell, relaxed in a fixed cell and corrected for its strain", "program": "dft", "known_error": "In pure non-magnetic metals, plain r²SCAN missed 22 measured heats of solution by 0.13 eV on average and up to 0.5, 32 changes of volume by 0.6 Å³ and up to 3.8, with transition metals' the worst, and 18 bindings with a vacancy by 0.07 eV and up to 0.2, and all three heats at saturation were 0.3 to 0.7 eV too high; no compound was checked; no magnet was checked in this functional."}, "notes": ["The values leave out spin–orbit coupling.", "The remaining notes are on the crystal's structure and ground state.", "Without a U, r²SCAN can turn an insulating oxide or halide with moments into a metal.", "r²SCAN can give a metal moments that are too large, or that the real one lacks, and can choose the wrong order."], "caution": "Some of these results are doubtful; see the notes after them.", "values": {"replaces": "O", "heat_of_solution_from_its_element_eV": 0.08, "chemical_potential_of_the_replaced_atom_for_that_heat_from_its_element_eV": -5.67, "heat_of_solution_at_saturation_eV": 0.28, "change_of_volume_Å3_per_solute_atom": 20.7}, "structure": {"cell": {"a": 4.135, "c": 21.483}, "sites": [["Sr", "4e", 0, 0, 0.1856], ["Bi", "4e", 0, 0, 0.4022], ["Ti", "4c", 0, 0.5, 0], ["O", "2a", 0, 0, 0], ["F", "4d", 0, 0.5, 0.25]], "relaxed_in": "r²SCAN", "starting_structure": "a calculated one from the Materials Project"}, "ground_state": {"method": "r²SCAN", "program": "dft", "energy_above_hull_meV_per_atom": 0, "magnetic_order": "antiferromagnetic"}, "notes_on_the_results": {"notes": ["One atom of Cu took the place of one of O or Bi or Ti or Sr or F in an antiferromagnetic supercell of 72 atoms that repeats every 11.7 Å, and the atoms were relaxed in the fixed cell. Each of nine unlike sites was calculated.", "Its heat of solution on O is 0.08 eV, counted from fcc Cu (space group Fm-3m). That is for the growth of the host that favours the solute most, with a chemical potential, counted from the element at 0 K, of −5.67 eV for O, in equilibrium with solid Sr₃BiF₄ from our own calculations, solid SrTi₃Bi₄ (structure by analogy), solid Sr₄Bi₃ (structure by analogy) and solid Ti₃O from the Materials Project. The heat would be 1.65 eV on Bi, 1.65 eV on Bi, 1.83 eV on Ti, 1.84 eV on Ti, 1.91 eV on Sr, 1.91 eV on Sr, 3.10 eV on F and 3.11 eV on F, in the growth that favours each. So those differences needn't be site preferences. The Cu prefers the site of O to that of Bi by 1.59 eV where the host is grown poorest in O, the site of O to that of Bi by 1.51 eV where it is poorest in Bi, the site of O to that of Ti by 0.90 eV where it is poorest in Ti, the site of O to that of Sr by 1.25 eV where it is poorest in Sr, and the site of O to that of Bi by 1.42 eV where it is poorest in F. At saturation the heat on O is 0.28 eV, with chemical potentials, counted from the elements at 0 K, of −0.04 eV for Cu and −5.52 eV for O, in equilibrium with solid Sr₃BiF₄ from our own calculations, solid SrTi₃Bi₄ (structure by analogy), solid TiCu₄ from the Materials Project, solid Ti₄Cu₂O from the Materials Project and solid Sr₂BiF₂ (structure by analogy). That heat depends on how stable solid Sr₃BiF₄, solid SrTi₃Bi₄ and solid Sr₂BiF₂ really are, for which only a predicted structure was used. The higher the heat at saturation, the less dissolves.", "With the Cu on O, relaxing moves the nearest atoms: 4 Ti by 0.23 Å outwards on average. The Cu ends 1.07 Å off the site, and as nearest neighbours has 4 Ti at 2.57 Å and 4 Bi at 2.98 to 3.01 Å. By the cell's stress and the host's bulk modulus, each atom of Cu would swell the crystal by 20.7 Å³, or 102% of a mean atom's volume. For the fixed cell's strain, 0.05 eV has been taken off its energy there. For a large misfit, larger cells changed the heats by up to 0.2 eV in our three tests, and may change them by more. The Cu itself has next to no moment. The cell has a net moment of 0.31 μB.", "On Bi the Cu would change the volume by −8.4 Å³, and has 4 Ti at 2.57 to 2.64 Å. On Bi it would change the volume by −8.4 Å³, and has 4 Ti at 2.57 to 2.64 Å. On Ti it would change the volume by +1.3 Å³, ends 1.12 Å off the site, and has 1 O at 1.99 Å. On Ti it would change the volume by +0.4 Å³, ends 1.09 Å off the site, and has 1 O at 1.99 Å. On Sr it would change the volume by +2.7 Å³, ends 1.95 Å off the site, and has 1 O at 2.21 Å. On F it would change the volume by +11.7 Å³, ends 1.07 Å off the site, and has 3 Sr at 2.64 to 2.84 Å, 2 F at 2.75 Å and 1 Bi at 2.76 Å.", "No site between the atoms was calculated. Each cell was relaxed again after the Cu had been pushed 0.3 Å off its place, so that no symmetry could hold it. That gained no more than 0.02 eV. A lower form may still have been missed. Zero-point motion and the entropy of vibrations are left out.", "Only the neutral solute was calculated. The host's bands only touch or overlap slightly, so the real crystal may have a gap, and a charged solute may then cost less.", "The remaining notes are on the crystal's structure and ground state.", "In its magnetic order, a distortion strains the crystal by up to 0.8% and shifts atoms by up to 0.06 Å, which is averaged out in the structure that is given.", "Spin–orbit coupling takes the ground state's density of states at the Fermi level from 0.06 to 0.01 per eV per atom."]}, "run_times": {"this_property": ["Choice of a supercell: 2 s on 16 vCPUs (AMD EPYC).", "r²SCAN single point, 21 runs (spin-polarised): from 87 s to 3.2 min (both of those: 72 atoms, 18 k-points) on 16 vCPUs (AMD EPYC), summing to 54 min.", "r²SCAN single point, 9 runs (72 atoms, 120 k-points, spin-polarised): 5.5 to 16 min each on 32 vCPUs, summing to 89 min.", "r²SCAN relaxation in a fixed cell, 27 runs (72 atoms, 18 k-points, spin-polarised): from 2.9 min (5 steps) to 13 min (13 steps) on 16 vCPUs (AMD EPYC), summing to 2.6 h.", "Together these used 104 vCPU-hours.", "Its runs, timed or not, include those on the perfect crystal, but not any shared ones behind its elements' energies and its competing phases."]}}